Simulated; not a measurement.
{"formula": "C16H20Br6N6O2Re", "space_group": "P-1", "property": "refractive index and optical absorption", "method": {"name": "r²SCAN+rVV10 by independent particles, moved to HSE06's gap, without excitons, local fields, phonons or spin–orbit coupling", "program": "dft", "known_error": "We have no test on magnets, and in our tests on 54 other crystals with direct gaps over 1.2 eV, it missed the refractive index measured below the gap by 3% on average."}, "notes": ["In a magnet one shift for all transitions is crude, and those within an ion's own shell, which colour many such crystals, are missing. If p, d or f levels of Re form a band edge, spin–orbit coupling mixes them, which can brighten a weak or forbidden transition, though not one that parity forbids, and can shrink the spread between polarisations.", "Spin–orbit coupling, which is left out, may change the gap and this spectrum.", "The onsets share the error of HSE06's gap. In our one test on a magnet of a 4d or 5d metal HSE06's gap was about 2 eV wider than the measured one, and in 44 magnetic insulators of 3d metals it missed by 0.7 eV on average.", "The remaining notes are on the crystal's structure and ground state.", "Without a U, the gap in r²SCAN+rVV10 of a compound with moments on an open d shell can be several times too narrow.", "With spin–orbit coupling a gap in r²SCAN+rVV10 is usually too narrow, so it needn't be nearer the real one than the gap without.", "The magnetic orders were compared without spin–orbit coupling, which is strong on Re, and can change which is lowest.", "r²SCAN+rVV10 can choose the wrong magnetic order, or give one to a crystal that really has none."], "caution": "The crystal's structure or ground state is in some doubt; see the notes after the results.", "values": {"refractive_index_at_long_wavelengths": 1.87, "electronic_permittivity": 3.48, "refractive_index_at_589_nm": 1.93, "refractive_index_at_589_nm_by_polarisation": {"at 47° from a": 1.77, "at 22° from b": 1.97, "at 31° from c": 2.04}, "birefringence_at_long_wavelengths": 0.24, "birefringence_at_589_nm": 0.27, "abbe_number": 17, "onset_of_direct_absorption_at_1_per_μm_eV": 3.16, "onset_above_band_gap_eV": 0.22, "onset_of_direct_absorption_at_10_per_μm_eV": 4.13, "direct_absorption_at_589_nm_per_μm": 0, "efficiency_of_an_ideal_solar_cell_0.5_μm_thick_by_direct_absorption_percent": 1.5}, "structure": {"cell": {"a": 8.13, "b": 8.818, "c": 9.605, "alpha": 70.44, "beta": 70.93, "gamma": 82.78}, "sites": [["Re", "1a", 0, 0, 0], ["C", "2i", 0.1852, 0.2794, 0.2884], ["C", "2i", 0.2267, 0.6365, 0.4226], ["C", "2i", 0.2368, 0.5005, 0.5441], ["C", "2i", 0.2927, 0.7862, 0.4017], ["C", "2i", 0.3159, 0.5211, 0.6454], ["C", "2i", 0.3711, 0.8062, 0.5016], ["C", "2i", 0.3803, 0.6697, 0.6253], ["C", "2i", 0.4888, 0.2364, 0.2098], ["O", "2i", 0.3311, 0.1782, 0.3155], ["N", "2i", 0.3485, 0.4205, 0.7768], ["N", "2i", 0.4237, 0.4925, 0.8382], ["N", "2i", 0.4431, 0.6426, 0.7478], ["H", "2i", 0.0708, 0.2218, 0.3802], ["H", "2i", 0.1653, 0.6313, 0.3396], ["H", "2i", 0.1732, 0.2885, 0.1757], ["H", "2i", 0.1865, 0.3848, 0.5624], ["H", "2i", 0.1978, 0.3997, 0.2926], ["H", "2i", 0.2792, 0.8887, 0.3049], ["H", "2i", 0.3199, 0.3001, 0.8344], ["H", "2i", 0.4183, 0.9216, 0.4859], ["H", "2i", 0.4159, 0.8626, 0.787], ["H", "2i", 0.4837, 0.2963, 0.0916], ["Br", "2i", 0.0775, 0.7044, 0.0429], ["Br", "2i", 0.1151, 0.0534, 0.7112], ["Br", "2i", 0.297, 0.0508, 0.0006]], "relaxed_in": "r²SCAN+rVV10", "starting_structure": "a measured one from the Crystallography Open Database"}, "ground_state": {"method": "r²SCAN+rVV10", "program": "dft", "energy_above_hull_meV_per_atom": 308, "magnetic_order": "ferromagnetic", "kind_of_order_is_decided_in_this_method": false}, "notes_on_the_results": {"notes": ["Every transition is moved up by 1.02 eV, which makes the least direct gap 3.13 eV, as in HSE06. The band gap in HSE06 is 2.94 eV, and without a phonon or the flip of a spin nothing is absorbed between the two.", "The transition across r²SCAN+rVV10's least direct gap, at Γ, is weak: its Kane energy 2|p|²/m is 0.07 eV, as a mean over polarisations. That is summed over the 2 transitions within about 0.03 eV of the lowest. The first transition at that point whose mean Kane energy is 1 eV or more lies 1.73 eV higher.", "Some polarisation reaches 1 per μm at 3.13 eV, and at 3.25 eV all of them do, a spread of 0.11 eV. The first polarisation lies at 47° from a and the last at 41° from a, 76° apart.", "Up to 10 eV, the mean ε₂, smoothed by 0.1 eV, has peaks of 3.3 at 4.3 eV, 4.1 at 5.3 eV, 3.9 at 7.1 eV and 2.5 at 9.1 eV.", "Sunlight (AM1.5G) offers 2.2 mA/cm² above the band gap of 2.94 eV, of which a film 500 nm thick on a mirror, with no reflection at its front, absorbs 0.6 by direct transitions. With only the radiative loss of a perfect absorber with that gap, a film's efficiency would be 1.5%.", "The remaining notes are on the crystal's structure and ground state.", "The magnetic order is undecided, since the lowest states are too close to rank with confidence. The spins lie 8.1 Å or more apart and hardly couple, so they would be paramagnetic at all but the lowest temperatures."]}, "run_times": {"this_property": ["HSE06 single point with band energies (51 atoms, 12 k-points, bands at 7 k-points, spin-polarised): 33 s on 32 vCPUs (AMD EPYC).", "r²SCAN+rVV10 single point with independent-particle optics (51 atoms, 72 k-points, 236 bands, k·p interpolation between the k-points, spin-polarised): 3.7 min on 16 vCPUs (Intel Xeon).", "r²SCAN+rVV10 single point with independent-particle optics (51 atoms, 72 k-points, 1 k-point for the optics, 74 empty bands, spin-polarised): 88 s on 16 vCPUs (AMD EPYC).", "Together these used 1.7 vCPU-hours."]}}